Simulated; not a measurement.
{"step": "CH2C(CH2)OH* → CH2C(CH)OH* + H*", "face": "Ir(111)", "about": "Part of a network of reactions for the thermal atomic layer deposition of Ir on itself. The slab was cut from the crystal at rev-vdW-DF2's lattice (a = 3.859 Å), and is 11.1 Å thick, with its lowest 67% of atoms held. In rev-vdW-DF2's tests of this slab with Cl, CO and an adatom, a finer k-mesh than the energies' moved an energy of adsorption by up to 0.02 eV (1.0%), a wider cell (where the site was the same) by 0.05 eV (2.3%), and more held layers by 0.06 eV (2.9%), where the percentages are of those energies' mean size.", "method": "Plane-wave PAW DFT in our DFT code. rev-vdW-DF2 made the structures and vibrations, from starts that learned potentials proposed, and r²SCAN+rVV10, optB88-vdW and RPBE are single points on those structures. optB88-vdW is close kin to rev-vdW-DF2, so their agreement shows little, and RPBE has no dispersion, so it binds large fragments too weakly. A star marks what is adsorbed. Each fragment is alone in its cell on a clean face, where a film that grows is crowded and rough. Energies are electronic, with no zero-point energy unless they say so. The slab is Ir96, with its lowest 64 atoms held, in a cell of 1.03 nm² by 27.5 Å, with a dipole correction. Its k-mesh is 2×2 shifted for structures and 3×3 shifted for energies, which are extrapolated from a Gaussian smearing of 0.2 eV. Each energy had a search for lower electronic states. rev-vdW-DF2's also tested for a magnet, and the other methods have spin only where it found one. Wavenumbers are with the slab held still, so by the reduced mass the stretch of a bond to one of its atoms is too low, by up to about half where that atom is much the lighter. Reactants and products are each at their lowest found, and apart, from runs that aren't among those timed here. Atoms count as bonded within 1.22 times the sum of their covalent radii plus 0.1 Å, and hollows of different stacking aren't told apart.", "search": "The learned potential PET-MAD began 18 scans and 40 guesses with the bonds half made, and refined the lowest, which it also tried at 24 other places. Another learned potential climbed from 32 copies of the lowest tops. DFT tried 4 of the lowest paths, and a lower one may exist. Moves between sites and conformers are taken to be faster than the step. One calculator jumped between all these structures, which is the likely cause of any warning on its trajectory's energy.", "known_errors": ["Against 15 barriers of small molecules on Ru, Rh, Ir and NiAl, derived from measurements (three are those of functionals that match molecular beams, one of them RPBE), the mean absolute error was 0.41 eV (46% of the mean size) in rev-vdW-DF2, 0.50 (55%) in r²SCAN+rVV10, 0.35 (39%) in optB88-vdW and 0.16 (18%) in RPBE. On average rev-vdW-DF2 put the 7 from the gas 0.56 eV (77%) too low, the 5 splittings on the surface 0.29 eV (31%) too low and the 3 recombinations 0.28 eV (22%) too high. In rev-vdW-DF2, 29 differences between them of over 0.2 eV (0.87 on average) were 58% off, and 86% had the right sign. So rev-vdW-DF2 missed our pass mark (0.2 eV and 25%, with differences under 50% off and 85% right in sign). RPBE met it. Trends between faces are barely tested. No measured case had a halogen, a precursor or a large ligand, or was on Mo or a silicide.", "A random 162 steps were searched again on PET-MAD alone, about three times as hard and from another seed. In rev-vdW-DF2 its top was over 0.1 eV lower (about 14% of a typical barrier) in 24, and that much higher in 11. Only 10 of the lower ones were converged saddles that lead to the products, and those were at most 0.5 eV lower.", "As a test of the program alone, VASP made r²SCAN+rVV10 single points on the same structures for 1099 steps of smaller fragments without spin. Its barriers differed from our DFT code's by a mean 0.004 eV (0.6% of their mean size), and by at most 0.03."], "outcome": "The top is a saddle that was converged on DFT's forces, with a negative curvature along its mode. DFT relaxations from its two sides gave the structures before and after it. Those could stop at 0.05 eV/Å, so either may be a shelf and no true minimum.", "top_above_the_reactants_eV": {"rev-vdW-DF2": 0.58, "r²SCAN+rVV10": 0.57, "optB88-vdW": 0.72, "RPBE": 0.63, "range": "0.15 eV, 24% of their mean size (0.15 eV without RPBE)"}, "reaction_energy_eV": {"rev-vdW-DF2": -0.06, "r²SCAN+rVV10": -0.11, "optB88-vdW": 0.05, "RPBE": -0.03, "range": "0.16 eV, of values near zero (0.16 eV without RPBE)", "signs": "differ"}, "rates": {"about": "By transition-state theory, at kT/h over the highest in free energy of the top and the two sides, with no tunnelling, diffusion or count of equivalent paths. Where two fragments meet, a constant is per site, and is to be multiplied by both coverages. The adsorbate's atoms vibrate harmonically on a rigid slab, with imaginary modes and those under 50 cm⁻¹ raised to that, which understates the entropy of what is loosely bound.", "°C": [200, 300, 400], "forward": {"rev-vdW-DF2_zero_point_change_to_the_top_eV": -0.16, "rev-vdW-DF2_prefactor_over_the_top_at_300_°C_per_s": "3.3e+12", "log10_rate_constant_per_s": {"rev-vdW-DF2": [8.0, 8.8, 9.4], "r²SCAN+rVV10": [8.1, 8.9, 9.5], "optB88-vdW": [6.5, 7.6, 8.4], "RPBE": [7.5, 8.4, 9.1], "range": [1.6, 1.3, 1.1], "range_without_RPBE": [1.6, 1.3, 1.1]}}, "backward": {"rev-vdW-DF2_zero_point_change_to_the_top_eV": -0.01, "rev-vdW-DF2_prefactor_over_the_top_at_300_°C_per_s": "5.1e+12", "log10_rate_constant_per_s": {"rev-vdW-DF2": [5.9, 7.1, 8.0], "r²SCAN+rVV10": [5.6, 6.9, 7.7], "optB88-vdW": [5.6, 6.9, 7.8], "RPBE": [5.8, 7.0, 7.9], "range": [0.3, 0.2, 0.3], "range_without_RPBE": [0.3, 0.2, 0.3]}}}, "in_rev-vdW-DF2": {"apart": {"CH2C(CH2)OH*": "C to 1 Ir (×2)", "CH2C(CH)OH*": "C to 2 Ir; C to 1 Ir (×2)", "H*": "H to 1 Ir"}, "along_the_path": {"before": {"eV_against_the_top_on_the_structures_mesh": -0.59, "parting_C1–H2_Å": 1.09, "bonded": "C to 1 Ir (×2)"}, "top": {"eV_against_the_top_on_the_structures_mesh": 0.0, "parting_C1–H2_Å": 1.44, "bonded": "C to 2 Ir; H to 1 Ir; C to 1 Ir (×2)"}, "after": {"eV_against_the_top_on_the_structures_mesh": -0.5, "parting_C1–H2_Å": 2.77, "bonded": "C to 2 Ir; H to 2 Ir; C to 1 Ir (×2)"}}, "at_the_top": {"bonds_to_the_slab_Å": {"C1–Ir(s)": [2.12, 2.18], "H2–Ir(s)": [1.68], "C4–Ir(s)": [2.27], "C5–Ir(s)": [2.12]}, "own_bonds_Å": {"C1–H3": 1.1, "C1–C4": 1.45, "C4–C5": 1.48, "C5–H6": 1.1, "C5–H7": 1.1, "C4–O8": 1.37, "O8–H9": 0.98}, "bader_charge_e": -0.12, "bader_charges_e": {"C1": -0.25, "H2": 0.04, "H3": 0.07, "C4": 0.52, "C5": -0.09, "H6": 0.04, "H7": 0.04, "O8": -1.06, "H9": 0.56}, "work_function_eV": {"clean": 5.75, "with_it": 5.05}, "d_band_centre_of_the_bonded_atoms_when_clean_eV": -2.13, "largest_move_of_a_slab_atom_Å": 0.15, "wavenumbers_cm-1": "715i 92 135 172 257 350 407 433 444 575 595 652 707 823 931 1027 1047 1120 1132 1284 1359 1399 1883 2944 2957 3028 3582", "structure_Å": "C1 0.00 0.00 1.73; H2 -1.38 0.39 1.82; H3 0.01 -0.94 2.30; C4 0.83 1.08 2.23; C5 0.35 2.47 2.15; H6 1.07 3.17 2.59; H7 -0.64 2.60 2.62; O8 1.78 0.84 3.18; H9 2.16 -0.05 3.06; Ir(s) -1.36 0.38 0.14; Ir(s) 1.44 0.40 0.14; Ir(s) 0.07 2.81 0.08"}}, "run_times": ["a search for a fragment's poses with the learned potential PET-MAD (105 atoms): 584 s on 16 vCPUs (AMD EPYC).", "a search for a step's saddles with the learned potential PET-MAD (105 atoms): 1,456 s on 16 vCPUs (AMD EPYC).", "rev-vdW-DF2 search for a saddle and its ends in our DFT code, with the learned potential PET-MAD choosing the steps, 2 runs (105 atoms): 1,252 to 1,762 s each on 16 vCPUs (AMD EPYC).", "rev-vdW-DF2 relaxation of a slab in our DFT code (96 atoms): 58 s on 16 vCPUs (AMD EPYC).", "rev-vdW-DF2 single point on a slab in our DFT code, with a search for lower electronic states, 3 runs (96 to 105 atoms): 30 to 791 s each on 16 vCPUs (AMD EPYC).", "r²SCAN+rVV10 single point on a slab in our DFT code, with a search for lower electronic states, 2 runs (96 to 105 atoms): 206 to 419 s each on 16 vCPUs (AMD EPYC).", "optB88-vdW single point on a slab in our DFT code, with a search for lower electronic states, 2 runs (96 to 105 atoms): 52 to 127 s each on 16 vCPUs (AMD EPYC).", "RPBE single point on a slab in our DFT code, with a search for lower electronic states, 2 runs (96 to 105 atoms): 39 to 107 s each on 16 vCPUs (AMD EPYC).", "searches for saddles and their ends with a learned potential, and not DFT (105 atoms): 18 s on one shared H100.", "rev-vdW-DF2 force constants of an adsorbate by finite differences in our DFT code, 2 runs (105 atoms): 756 to 992 s each on 16 vCPUs (AMD EPYC)."]}